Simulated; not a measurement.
{"formula": "Sr4Zr3O10", "space_group": "I4/mmm", "property": "band gap under pressure", "method": {"name": "r²SCAN, from cells of slightly less and more volume with the shape and atoms relaxed, at 0 K", "program": "dft", "known_error": "In our tests of r²SCAN on nine mostly stiff crystals without moments, the gap's dE/d ln V was on average 1.0 eV from the measured one and its dE/dP 7 meV per GPa, though a soft crystal's error per GPa can be many times that."}, "notes": ["The remaining notes are on the crystal's structure and ground state.", "The gap in r²SCAN is typically 20 to 30% too narrow, by our tests."], "caution": "Some of these results are doubtful; see the notes after them.", "structure": {"cell": {"a": 4.142, "c": 29.234}, "sites": [["Sr", "4e", 0, 0, 0.2958], ["Sr", "4e", 0, 0, 0.4302], ["Zr", "2a", 0, 0, 0], ["Zr", "4e", 0, 0, 0.1428], ["O", "4c", 0, 0.5, 0], ["O", "4e", 0, 0, 0.071], ["O", "4e", 0, 0, 0.2138], ["O", "8g", 0, 0.5, 0.1413]], "relaxed_in": "r²SCAN", "starting_structure": "a calculated one from the Alexandria database"}, "values": {"gap_slope_with_pressure_meV_per_GPa": 12.8, "gap_slope_with_log_volume_eV": -1.87, "least_direct_gap_slope_with_log_volume_eV": -0.55, "hydrostatic_bulk_modulus_GPa": 147}, "ground_state": {"method": "r²SCAN", "program": "dft", "energy_above_hull_meV_per_atom": 40, "band_gap_eV": 3.82, "magnetic_order": "none"}, "notes_on_the_results": {"notes": ["With 2% less and more volume (steps of 0.02 in ln V), and the shape and atoms relaxed, the pressure changes by +3.06 and −2.81 GPa, which is a bulk modulus of 147 GPa. Each 1% of volume changes a by 0.33% and c by 0.35%.", "The r²SCAN gap changes by +36 meV when squeezed and by −39 meV when stretched, so dE/d ln V is −1.87 eV and dE/dP is 12.8 meV per GPa.", "The least direct gap changes by +8 meV when squeezed and by −14 meV when stretched, so its dE/d ln V is −0.55 eV and its dE/dP is 3.7 meV per GPa. The two sides differ, so that slope is rough.", "A slope of under 1 eV in the volume is within the method's error, so even its sign is unsure.", "The remaining notes are on the crystal's structure and ground state.", "Another structure of this formula, one from the Materials Project in space group Pbca, lies 35 meV per atom below the crystal."]}, "run_times": {"this_property": ["r²SCAN relaxation in a fixed cell, 5 runs (17 atoms, 243 k-points): from 9 s (1 step) to 16 s (5 steps) on 16 vCPUs (AMD EPYC), summing to 66 s.", "r²SCAN single point with band energies, 3 runs (17 atoms, 49 k-points, bands at 35 k-points): 14 to 18 s each on 4 vCPUs (AMD EPYC), summing to 48 s.", "Together these used 21 vCPU-minutes."]}}